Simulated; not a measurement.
{"conductor": "Al3Sc (L12)", "boundary": "Σ17 (223)[1-10] symmetric tilt boundary", "disorientation_deg": 61.9, "series": ["The resistance of grain boundaries in Al3Sc (L12): symmetric tilt about [1-10]", "The resistance of the Σ17 (223)[1-10] symmetric tilt boundary in cubic conductors"], "method": "Landauer transmission at zero bias between two semi-infinite perfect crystals, from plane-wave PAW DFT in our DFT code, in r²SCAN, PBEsol and LAK (the meta-GGA of Lebeda, Aschebrock and Kümmel), all on one structure. The junction's potential comes from a slab of 192 atoms, with about 15 Å or more of each crystal, k-points that span 38 Å or more, a Gaussian smearing of 0.1 eV and no search for lower electronic states. The program then solved that slab again with Fermi–Dirac occupations at 300 K, on k-points that it chose for an error of 1% in the resistance (155 inequivalent ones in r²SCAN, where the table of runs counts the first run's). Each crystal's potential comes from a bulk run of its own. The plane waves fade out smoothly around 330 eV in r²SCAN, 300 eV in PBEsol and 570 eV in LAK. The conductance per area, G, is averaged over the electrons' energies at 300 K, with the atoms at rest, and is summed over 398 inequivalent k-points in r²SCAN, which the program refined. With G₁ and G₂ the perfect crystals' ballistic conductances, the specific resistance is 1/G − (1/G₁ + 1/G₂)/2, a formula that takes the arriving electrons' directions to be randomised. 1 fΩ m² is 10⁻¹⁵ Ω m².", "structure_found_by": "The clean boundary is flat, ordered and at 0 K. 909 trials on interatomic potentials, ranked by the learned potential PET-MAD, proposed its forms, at the crystal's own composition. r²SCAN relaxed the best in a periodic bicrystal, whose boundaries are about 12 Å apart, and this is the lowest that ended soundly, or the simplest that ties with it. It was then set between two perfect crystals at r²SCAN's lattice, which were held at the offset of that bicrystal's grains, and r²SCAN relaxed the 18 Å between them again, in a slab with about 7 Å or more of each.", "tests": "On 15 ordered grain boundaries in 11 conductors, 25 Å of each crystal in the slab changed the resistance by at most 0.5%. Relaxing a region about 10 Å thicker around each of those boundaries changed its resistance by at most 2%. As a second code, SIESTA with TBtrans repeated 200 of our smaller ordered boundaries in PBEsol, on the same structures and by the same formula. Of those, 95 had a guest, and 183 were drawn at random. It gave no result on 2 more. Our DFT code's whole resistance differed from SIESTA's by a median 1.3%, and by at most 20%.", "lab_check": "We found no usable measurement of the resistance of a boundary or fault in such a compound. On elemental metals' clean boundaries this method missed its lab check, as in earlier studies, since real polycrystals resisted up to several times as much.", "results": {"r²SCAN": {"specific_resistance_fOhm_m2": 1.57, "conductance_per_fOhm_m2": 0.2964, "perfect_crystal's_ballistic_conductance_per_fOhm_m2": 0.554, "percent_of_channels_reflected": 46.4, "program's_estimate_of_the_k_sum's_error_in_the_conductance_percent": 0.6}, "PBEsol": {"specific_resistance_fOhm_m2": 1.55, "conductance_per_fOhm_m2": 0.2982, "perfect_crystal's_ballistic_conductance_per_fOhm_m2": 0.555, "percent_of_channels_reflected": 46.3, "program's_estimate_of_the_k_sum's_error_in_the_conductance_percent": 0.7}, "LAK": {"specific_resistance_fOhm_m2": 1.59, "conductance_per_fOhm_m2": 0.2943, "perfect_crystal's_ballistic_conductance_per_fOhm_m2": 0.553, "percent_of_channels_reflected": 46.8, "program's_estimate_of_the_k_sum's_error_in_the_conductance_percent": 0.6}}, "range_across_methods_as_percent_of_their_mean": 2.4, "resistivity_that_one_such_boundary_across_a_line_every_10_nm_would_add_uOhm_cm": {"r²SCAN": 15.7, "PBEsol": 15.5, "LAK": 15.9}, "copper_calculated_likewise": {"boundary": "Σ5 (210)[001] symmetric tilt boundary", "specific_resistance_fOhm_m2": {"r²SCAN": 0.142, "PBEsol": 0.14, "LAK": 0.146}, "this_boundary's_over_that": {"r²SCAN": 11, "PBEsol": 11, "LAK": 11}}, "the_boundary": {"about": "In r²SCAN, for the clean boundary in the periodic bicrystal. A bond joins unlike atoms within 3.61 Å. An atom is disturbed if its neighbours lie, as a root mean square, over a tenth of the shortest bond from their places in either grain.", "lattice_constants_A": [4.087, 4.087, 4.087], "energy_J_m2": 0.82, "excess_volume_A3_per_A2": 0.25, "repeat's_area_A2": 68.9, "the_boundary's_plane_is": "no mirror or glide plane", "disturbed_atoms_per_nm2": 29.0, "net_bonds_missing_per_nm2": 5.8, "shortest_distances_A": {"bicrystal": {"Al–Al": 2.66, "Al–Sc": 2.74, "Sc–Sc": 3.67}, "bulk": {"Al–Al": 2.89, "Al–Sc": 2.89, "Sc–Sc": 4.09}}}, "its_electrons": {"method": "r²SCAN", "percent_reflected_at_0.15_eV_below_the_Fermi_level_at_it_and_0.15_eV_above": [46, 46, 47], "least_and_most_Bader_charge_e": {"between_the_crystals": {"Al": [-0.63, -0.25], "Sc": [1.22, 1.32]}, "in_the_lower_crystal": {"Al": -0.42, "Sc": 1.26}}}, "structure": {"repeat_in_the_plane_A": [[5.7793, 0.0, 0.0], [2.8897, 11.9144, 0.0]], "lower_crystal": {"fills_the_heights_below_A": 3.063, "vectors_A": [[5.7793, 0.0, 0.0], [2.8897, 11.9144, 0.0], [-2.8897, -4.9059, 0.9911]], "atoms_A": [["Sc", 7.224, 7.778, 6.284], ["Al", 5.779, 7.428, 8.762], ["Al", 8.669, 7.428, 8.762], ["Al", 7.224, 9.881, 8.267]]}, "atoms_between_A": [["Al", 4.335, 10.58, 3.324], ["Sc", 7.224, 10.577, 3.326], ["Al", 2.892, 8.133, 3.816], ["Al", 5.777, 8.133, 3.816], ["Al", 1.445, 5.681, 4.294], ["Sc", 4.335, 5.679, 4.307], ["Al", 5.787, 3.219, 4.796], ["Al", 2.882, 3.219, 4.796], ["Al", 4.335, 0.76, 5.303], ["Sc", 1.445, 0.763, 5.311], ["Al", 5.779, 10.23, 5.819], ["Al", 2.89, 10.23, 5.819], ["Sc", 7.224, 7.779, 6.311], ["Al", 4.335, 7.788, 6.319], ["Al", 2.899, 5.328, 6.757], ["Al", 5.77, 5.328, 6.757], ["Sc", 4.335, 2.876, 7.271], ["Al", 1.445, 2.851, 7.288], ["Al", 5.776, 0.43, 7.804], ["Al", 2.893, 0.43, 7.804], ["Al", 7.224, 9.862, 8.315], ["Sc", 4.335, 9.915, 8.342], ["Al", 2.894, 7.427, 8.823], ["Al", 5.775, 7.427, 8.823], ["Sc", 1.445, 4.985, 9.162], ["Al", 4.335, 5.016, 9.229], ["Al", 2.873, 2.53, 9.78], ["Al", 5.796, 2.53, 9.78], ["Sc", 4.335, 0.057, 10.31], ["Al", 1.445, 0.284, 10.314], ["Al", 5.891, 9.357, 10.735], ["Al", 2.779, 9.357, 10.735], ["Al", 7.224, 6.983, 11.44], ["Sc", 4.335, 7.093, 11.484], ["Al", 5.809, 4.574, 11.527], ["Al", 2.86, 4.574, 11.527], ["Sc", 4.335, 10.573, 12.636], ["Al", 7.224, 10.64, 12.722], ["Al", 5.766, 1.121, 12.748], ["Al", 2.903, 1.121, 12.748], ["Al", 1.445, 3.468, 13.528], ["Sc", 4.335, 3.455, 13.607], ["Al", 2.851, 5.903, 13.91], ["Al", 5.818, 5.903, 13.91], ["Sc", 7.224, 8.325, 14.342], ["Al", 4.335, 8.327, 14.427], ["Al", 5.778, 10.77, 15.02], ["Al", 2.891, 10.77, 15.02], ["Sc", 1.445, 1.321, 15.377], ["Al", 4.335, 1.302, 15.439], ["Al", 5.787, 3.782, 15.986], ["Al", 2.882, 3.782, 15.986], ["Al", 7.224, 6.252, 16.416], ["Sc", 4.335, 6.22, 16.441], ["Al", 2.885, 8.672, 16.909], ["Al", 5.784, 8.672, 16.909], ["Al", 4.335, 11.151, 17.454], ["Sc", 7.224, 11.138, 17.457], ["Al", 5.781, 1.683, 17.919], ["Al", 2.888, 1.683, 17.919], ["Al", 4.335, 4.145, 18.442], ["Sc", 1.445, 4.144, 18.424], ["Al", 5.777, 6.59, 18.914], ["Al", 2.892, 6.59, 18.914], ["Al", 7.224, 9.033, 19.417], ["Sc", 4.335, 9.038, 19.41], ["Al", 2.893, 11.492, 19.918], ["Al", 5.776, 11.492, 19.918], ["Al", 1.445, 2.03, 20.4], ["Sc", 4.335, 2.032, 20.41], ["Al", 2.892, 4.491, 20.908], ["Al", 5.777, 4.491, 20.908]], "upper_crystal": {"fills_the_heights_above_A": 21.154, "vectors_A": [[-5.7793, 0.0, 0.0], [-2.8897, -11.9144, 0.0], [2.8897, 4.9059, 0.9911]], "atoms_A": [["Sc", 1.445, 4.136, 18.428], ["Al", 2.89, 4.486, 20.906], ["Al", 0.0, 4.486, 20.906], ["Al", 1.445, 2.033, 20.41]]}}, "run_times": ["r²SCAN relaxation between two leads, in our DFT code (128 atoms): 9 s on one H200.", "r²SCAN transmission in our DFT code (192 atoms): 242 s on one H200.", "PBEsol transmission in our DFT code (192 atoms): 225 s on one H200.", "LAK transmission in our DFT code (192 atoms): 481 s on one H200."]}